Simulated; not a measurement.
{"formula": "MnPS3", "space_group": "C2/m", "property": "relaxed structure and ground state", "method": {"name": "r²SCAN+D4", "program": "dft", "in_general": "The crystal is relaxed with density functional theory in a plane-wave PAW code, using r²SCAN+D4, with spin. That is r²SCAN, a meta-GGA functional, with the D4 correction for dispersion forces. DFT starts from a learned potential's guess (PET-MAD or PET-OMat) where that lies near the starting structure, and from the starting structure too where the guess goes far. A few collinear magnetic orders are tried wherever a moment survives, and the relaxation keeps the starting symmetry unless such an order lowers it. All this is at 0 K, for perfectly ordered crystals, without zero-point energy, spin–orbit coupling or a Hubbard U. D4 adds an attraction between pairs of atoms, whose strength goes by their elements, their numbers of neighbours and their estimated charges, and a term for triples. For many elements the pairs' strength can change abruptly with the number of neighbours, which put steps of up to 40 meV per atom in the energies of their measured crystals as we scaled the cells. Such steps turned up with Be, Na, Mg, K, Ca, Cr, Mn, Fe, Co, Ni, Rb, Sr, Tc, Ru, Pd, In, Sn, Cs, Ba, Eu, Re, Os, Tl and Pb, though seldom with some of them. Smaller ones, of up to about 7 meV per atom, also turned up with some of the other elements, most often Mo and W."}, "notes": ["The dispersion term of r²SCAN+D4 can change abruptly with an atom's number of neighbours. As we scaled measured crystals' cells, this put steps of up to 36 meV per atom in the energies of some with Mn. We didn't check this crystal or its elements' references for such a step. One could make its cell and energy wrong."], "values": {"volume_Å3_per_atom": 20.5, "density_g_per_cm3": 2.95, "formation_energy_eV_per_atom": -0.686, "band_gap_eV": 1.91, "least_direct_gap_eV": 1.98, "magnetic_order": "antiferromagnetic", "net_spin_moment_μB_per_formula_unit": 0.0, "largest_atomic_spin_moment_μB": 4.34}, "structure": {"cell": {"a": 6.031, "b": 10.451, "c": 6.803, "beta": 106.98}, "sites": [["Mn", "4g", 0, 0.1673, 0], ["P", "4i", 0.4441, 0, 0.8312], ["S", "4i", 0.2559, 0, 0.247], ["S", "8j", 0.2444, 0.3374, 0.2486]], "relaxed_in": "r²SCAN+D4", "starting_structure": "a calculated one from the Materials Project", "before_relaxation": {"space_group": "C2/m", "cell": {"a": 6.076, "b": 10.515, "c": 7.053, "beta": 106.48}, "sites": [["Mn", "4g", 0, 0.1668, 0], ["P", "4i", 0.4462, 0, 0.8378], ["S", "4i", 0.2564, 0, 0.2391], ["S", "8j", 0.2405, 0.3387, 0.2391]]}}, "notes_on_the_results": {"notes": ["Relaxed MnPS₃: space group C2/m, 10 atoms in the primitive cell, 20.50 Å³ per atom, 2.95 g/cm³", "Neighbours: Mn has 6 S at 2.60 Å [MnS₆ octahedron, angles 85 to 96°]. P has 3 S at 2.03 Å and 1 P at 2.20 Å. S1 has 1 P at 2.03 Å and 2 Mn at 2.60 Å. S2 has 1 P at 2.03 Å and 2 Mn at 2.60 Å. The shortest Mn–Mn distance is 3.48 Å.", "The strongest bonds, judged by their lengths, form layers, and the shortest contact between those is P–S at 3.80 Å.", "Formation energy: −0.686 eV per atom, from antiferromagnetic δ-Mn (space group Im-3m, not its usual form), black P (space group Cmce; measured enthalpies usually start from red P or else from white P, which lies higher) and orthorhombic S₈ (space group Fddd).", "Magnetism: antiferromagnetic, with no net moment. Spins are opposed in all of the Mn–Mn pairs at 3.48 Å and in all at 3.50 Å. The spins form alternating (010) layers, 1.7 to 3.5 Å apart. The moments within atomic spheres, whose radii are about 0.4 of each atom's shortest bond and so grow with it, are Mn ±4.34 μB.", "This is the lowest state found from 12 collinear starts. On the structure relaxed from parallel spins, rougher runs with fewer k-points give the states these energies in meV per Mn, by the share of Mn–Mn pairs that are opposed: this order (all at 3.49 Å, all at 3.51 Å and half at 6.81 Å), −57; half at 3.49 Å, none at 3.51 Å and 1/4 at 6.81 Å, −35; half at 3.49 Å, none at 3.51 Å and 3/4 at 6.81 Å, −35; none at 3.49 Å, all at 3.51 Å and none at 6.81 Å, −34; parallel, 0. With each relaxed and with the full k-points, this state lies 58 meV per Mn below parallel spins. The list leaves out further states, from −34 up.", "Band gap (r²SCAN+D4): 1.91 eV, indirect, from a point near k = (0.4, 1, −0.31) to a point near k = (0.65, 0, −0.39). The least direct gap is 1.98 eV, at a point near k = (0.34, 1, −0.34). Here k is in the reciprocal axes of the conventional cell."]}, "run_times": {"this_calculation": ["r²SCAN+D4 single point, 3 runs (10 atoms, spin-polarised): from 9 s to 12 s (both of those: 4×4×4 k-mesh, light settings) on 4 vCPUs, summing to 31 s.", "r²SCAN+D4 single point, 11 runs (spin-polarised): from 4 s (20 atoms, 32 k-points, light settings) to 10 s (10 atoms, 192 k-points) on 16 vCPUs (AMD EPYC), summing to 62 s.", "r²SCAN+D4 relaxation, 5 runs (10 atoms, spin-polarised): from 7 s (180 k-points, 2 steps) to 19 s (48 k-points, 8 steps) on 16 vCPUs, summing to 62 s.", "r²SCAN+D4 single point with band energies, 3 runs (10 atoms, 180 k-points, spin-polarised): from 11 s (bands at 46 k-points) to 29 s (bands at 20 k-points) on 16 vCPUs, summing to 66 s.", "Together these used 53 vCPU-minutes."]}}